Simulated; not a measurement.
{"formula": "C3H3O2Br", "space_group": "Cmc2_1", "property": "relaxed structure and formation energy", "method": {"name": "r²SCAN+rVV10", "program": "dft", "known_error": "On molecular and organic crystals with hydrogen in our tests, none with a Hubbard U, it put 14 formation energies 0.1 eV per atom below their measured enthalpies, and made volumes 5% too small, on average. Its competing phases and elements may have used any of our builds. Put on one zero, their energies agreed within 0.13 meV per atom in nine of ten, but about one magnetic run in fifty ended in another state."}, "notes": ["The hull is built from a list of measured and predicted phases of these elements, in the same method. Most of those were relaxed by a learned potential and then loosely by DFT, which in a few left the potential's cell as it was.", "The formation energy leaves out zero-point energy, which matters with so much hydrogen.", "The cohesive energy is relative to free atoms, and not to free molecules.", "An organic compound can lie far above the hull and still keep, since its bonds change only over high barriers.", "A label such as C1 counts that element's sites, in the structure's order.", "The formation energy is relative to graphite, H₂ molecules, O₂ molecules and solid Br₂.", "Our list of phases has no other structure of this formula, so none was compared.", "In a crystal of molecules, the gap in r²SCAN+rVV10 was typically 35 to 45% narrower than by G₀W₀ in our tests."], "values": {"formation_energy_eV_per_atom": -0.401, "energy_above_hull_meV_per_atom": 289, "cohesive_energy_eV_per_atom": 4.55, "band_gap_eV": 3.18, "gap_is_direct": false, "least_direct_gap_eV": 3.23, "density_g_per_cm3": 2.41, "volume_Å3_per_atom": 11.56, "magnetic_order": "none", "dimensions_of_bonding": 0, "is_polar": true, "nearest_neighbours_Å": {"H–O": 1.01, "C–H": 1.09, "C–O": 1.24, "C–C": 1.36, "C–Br": 1.88}, "neighbours": {"C1 and C2": "1 H at 1.09 to 1.10 Å, 1 O at 1.24 to 1.30 Å and 1 C at 1.36 to 1.42 Å (O–C–C 125 to 127°)", "C3": "2 C at 1.36 and 1.42 Å (118° apart) and 1 Br at 1.88 Å", "H1 and H2": "1 C at 1.09 to 1.10 Å", "H3": "1 O at 1.01 Å, facing 1 O at 1.58 Å (O–H···O 160°)", "O1": "1 C at 1.24 Å", "O2": "1 H at 1.01 Å and 1 C at 1.30 Å", "Br": "1 C at 1.88 Å"}, "lowest_mixture_of_other_formulas": [{"formula": "(H3O)Br", "space_group": "R3m", "share_of_atoms": 0.556, "formation_energy_eV_per_atom": -0.827, "structure_is_from": "the Materials Project"}, {"formula": "C", "share_of_atoms": 0.278}, {"formula": "CO2", "space_group": "Pa-3", "share_of_atoms": 0.167, "formation_energy_eV_per_atom": -1.384, "structure_is_from": "the Materials Project"}], "energy_above_that_mixture_meV_per_atom": 289}, "measured": ["Measured at 100 K: a = 6.309 Å, b = 10.727 Å and c = 6.391 Å (Deringer et al., CrystEngComm, 2013; COD 7213590). The relaxed volume is 3.8% smaller. In the measured cell, the relaxed fractional coordinates put every atom but H within 0.05 Å of its measured place, and every H within 0.23 Å. A measured place of H is often rough, above all where it was found with X-rays, which hardly see H and put it too near the atom that it is bonded to.", "Measured: volume 12.01 Å³/atom (100 K, diffraction).", "Measured: volume 12.60 Å³/atom (291 K, diffraction)."], "structure": {"cell": {"a": 6.16, "b": 10.655, "c": 6.343}, "sites": [["C", "4a", 0, 0.1377, 0], ["C", "4a", 0, 0.2152, 0.3519], ["C", "4a", 0, 0.2409, 0.1412], ["H", "4a", 0, 0.046, 0.0807], ["H", "4a", 0, 0.117, 0.3986], ["H", "4a", 0, 0.2536, 0.6414], ["O", "4a", 0, 0.1415, 0.805], ["O", "4a", 0, 0.299, 0.5009], ["Br", "4a", 0, 0.4061, 0.0363]], "relaxed_in": "r²SCAN+rVV10", "before_relaxation": {"source": "a measured one from the Crystallography Open Database", "space_group": "Cmc2_1", "cell": {"a": 6.309, "b": 10.727, "c": 6.391}, "sites": [["C", "4a", 0, 0.1371, 0], ["C", "4a", 0, 0.2178, 0.3494], ["C", "4a", 0, 0.2418, 0.1406], ["H", "4a", 0, 0.0564, 0.0612], ["H", "4a", 0, 0.1329, 0.3916], ["H", "4a", 0, 0.2677, 0.6146], ["O", "4a", 0, 0.1425, 0.8082], ["O", "4a", 0, 0.3027, 0.497], ["Br", "4a", 0, 0.4046, 0.035]]}}, "notes_on_the_results": {"notes": ["DFT reaches this structure both by itself and after a learned potential has taken the relaxation's first steps. No distortion of lower symmetry was looked for, except any that an order of spins or orbitals brings, so the crystal may be unstable against one.", "The strongest bonds, judged by their lengths, form separate C₃H₃O₂Br groups, and the shortest contact between those is H–O at 1.58 Å. Between atoms other than H it is O–O at 2.56 Å.", "No moments survive from a start with parallel spins.", "The band gap is indirect, from a point near k = (0, 0.33, 0) to a point near k = (0.33, 0, 0). The least direct gap lies at a point near k = (0, 0.33, 0). Here k is in the reciprocal axes of the conventional cell."]}, "run_times": {"relaxation_and_ground_state": ["r²SCAN+rVV10 single point, 2 runs (18 atoms, 48 k-points, spin-polarised): 22 s each on 4 vCPUs (Intel Xeon).", "r²SCAN+rVV10 relaxation, 3 runs (18 atoms): from 7 s (180 k-points, 2 steps) to 13 s (48 k-points, 10 steps) on 16 vCPUs (Intel Xeon), summing to 30 s.", "r²SCAN+rVV10 relaxation (18 atoms, 36 k-points, 3 steps): 17 s on 4 vCPUs (Intel Xeon).", "r²SCAN+rVV10 single point with band energies (18 atoms, 48 k-points, bands at 72 k-points): 19 s on 16 vCPUs (Intel Xeon).", "r²SCAN+rVV10 single point with band energies, 2 runs (18 atoms, 48 k-points): 13 s (bands at 7 k-points) and 15 s (bands at 15 k-points) on 4 vCPUs (Intel Xeon).", "Together these used 19 vCPU-minutes."]}}